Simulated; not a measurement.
{"formula": "NbFeSb", "space_group": "F-43m", "property": "sound speeds, the Debye temperature, and rough estimates of the thermal conductivity", "method": {"name": "Christoffel's equation for sound, starting from the crystal as relaxed in revPBE+D3", "program": "dft", "run_in": "revPBE+D3", "by_quantity": ["Debye temperature, longitudinal speed of sound, transverse speed of sound: revPBE+D3, from the elastic constants"], "in_general": "The elastic constants, from strained cells in the ground state's own method, give the speeds and the Debye temperature. Cahill's model gives the conductivity of a glass, and Slack's formula a rough one for the crystal, with no scattering calculated and the anharmonicity guessed from Poisson's ratio. In our test on 51 measured crystals, with r²SCAN's elastic constants, Slack's was typically off by a factor of 2.6, either way. The ground state's own program gives the stresses. Our own scripts fit the elastic constants to them, and apply the published formulas."}, "values": {"longitudinal_sound_speed_of_a_polycrystal_in_km/s": 5.9, "shear_sound_speed_of_a_polycrystal_in_km/s": 3.23, "Debye_mean_of_the_sound_speeds_in_km/s": 3.58, "highest_sound_speed_in_any_direction_in_km/s": 6.29, "lowest_sound_speed_in_any_direction_in_km/s": 2.93, "acoustic_impedance_of_a_polycrystal_in_MRayl": 52.5, "Debye_temperature_from_the_elastic_constants_in_K": 416, "least_lattice_thermal_conductivity_at_300_K_by_Cahill's_model_in_W/(m_K)": 0.92, "lattice_thermal_conductivity_at_300_K_by_Slack's_formula_in_W/(m_K)": 29.2}, "structure": {"cell": {"a": 5.866}, "sites": [["Nb", "4a", 0, 0, 0], ["Fe", "4c", 0.25, 0.25, 0.25], ["Sb", "4b", 0.5, 0.5, 0.5]], "relaxed_in": "revPBE+D3", "starting_structure": "a calculated one from the Materials Project"}, "notes_on_the_results": {"notes": ["Sound, from the elastic constants by the DFT code's revPBE+D3: in a polycrystal 5.90 km/s lengthwise and 3.23 in shear, from a bulk modulus of 186 GPa, a shear modulus of 92.8 GPa and a density of 8.90 g/cm³. Its acoustic impedance is 52.5 MRayl.", "The three waves' speeds in km/s are 6.29, 2.93 and 2.93 along a. Over all directions they range from 2.93 to 6.29.", "Debye temperature: 416 K, from a mean speed of 3.58 km/s, which is over the single crystal's directions and weights the slowest waves most.", "Cahill's model gives 0.92 W/(m K) at 300 K for the conductivity that its lattice would have as a glass, which is roughly the least that it could have.", "Slack's formula gives 29 W/(m K) at 300 K, for 3 atoms in the primitive cell and a Grüneisen parameter of 1.69, which is only guessed from Poisson's ratio, 0.29. No scattering of phonons was calculated."]}, "run_times": {"this_calculation": ["revPBE+D3 relaxation in a fixed cell for the elastic constants, 2 runs (3 atoms, 1,024 k-points, 3 steps): 9 s each on 4 vCPUs (AMD EPYC)."]}}